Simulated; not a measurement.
{"formula": "Pr3Fe5O12", "space_group": "Ia-3d", "property": "relaxed structure and formation energy", "method": {"name": "r²SCAN+U (U = 2.5 eV on Fe)", "program": "our DFT code", "known_error": "On oxides and halides with a U in our tests, it missed measured formation enthalpies by 0.03 eV per atom and volumes by 1% on average. Its competing phases and elements may have used any of our builds. Put on one zero, their energies agreed within 0.13 meV per atom in nine of ten, but about one magnetic run in fifty ended in another state."}, "notes": ["A learned potential took the relaxation's first steps, and DFT finished it. No distortion of lower symmetry was looked for, except any that an order of spins or orbitals brings, so the crystal may be unstable against one.", "The hull is built from a list of measured and predicted phases of these elements, in the same method. Most of those were relaxed by a learned potential and then loosely by DFT, which in a few left the potential's cell as it was.", "The energies of the metals with a U, and of O₂, F₂ and Cl₂, each have a shift that is fitted to measured formation enthalpies.", "A label such as Fe1 counts that element's sites, in the structure's order.", "The formation energy is relative to double hcp Pr, Fe's fitted energy and O₂'s fitted energy.", "Our list of phases has no other structure of this formula, so none was compared.", "Pr is calculated as trivalent, with its 4f electrons held in the core, so their moment and levels are left out. Its PAW file is pslibrary's, regenerated with an added f projector that was set by agreement with VASP.", "Holding 4f in the core leaves false steps in formation energy from one lanthanide to the next. In our tests against measurement, and relative to La₂O₃, the sesquioxides in plain r²SCAN are bound too weakly by 0.4 eV for each Pr, 0.25 for Nd and 0.1 for Sm, and too strongly by up to 0.1 for Tb to Er and 0.2 for Tm. Gd's and Lu's, with 4f in the valence, are 0.15 and 0.2 too weak on that scale. The steps are smaller in alloys. The energy above the hull mostly cancels these steps. A frozen 4f shell overstates the lanthanides' contraction. In our r²SCAN tests against measured cells, insulators' volumes were typically 2% too large with Pr or Nd and 1 to 2% too small with Dy to Tm, against 0.5% too large with Y, La or Lu. Pr's filled 4f level can really lie above the anions' bands, and narrow the gap greatly. Pr₂O₃'s measured optical gap is 3.9 eV (quoted by Boust et al., arXiv:2110.00400), while in our test HSE06 gave 5.3 with Pr's 4f shell frozen.", "In our tests on oxides, the gap in r²SCAN with a U missed measured ones by 0.5 eV on average, and was about as often too wide as too narrow.", "r²SCAN+U can choose the wrong magnetic order, or give one to a crystal that really has none."], "values": {"formation_energy_eV_per_atom": -2.504, "energy_above_hull_meV_per_atom": 9, "band_gap_eV": 2.13, "gap_is_direct": false, "least_direct_gap_eV": 2.32, "density_g_per_cm3": 5.8, "volume_Å3_per_atom": 12.81, "magnetic_order_without_4f_moments": "ferrimagnetic", "kind_of_order_is_decided_in_this_method": true, "net_moment_without_4f_moments_μB_per_formula_unit": 5.0, "dimensions_of_bonding": 3, "is_polar": false, "nearest_neighbours_Å": {"Fe–O": 1.88, "Pr–O": 2.45}, "neighbours": {"Pr": "8 O (4 at 2.45 and 4 at 2.56 Å)", "Fe1": "6 O at 2.04 Å [FeO₆ octahedron, angles 86 to 94°]", "Fe2": "4 O at 1.88 Å [FeO₄ tetrahedron, angles 101 to 114°]", "O": "2 Fe at 1.88 and 2.04 Å (130° apart) and 2 Pr at 2.45 and 2.56 Å"}, "shortest_distances_of_other_pairs_Å": {"Pr–Fe": 3.18, "Fe–Fe": 3.55, "Pr–Pr": 3.89}, "lowest_mixture_of_other_formulas": [{"formula": "PrFeO3", "space_group": "Pnma", "share_of_atoms": 0.75, "formation_energy_eV_per_atom": -2.783, "structure_is_from": "the Materials Project"}, {"formula": "Fe2O3", "space_group": "R-3c", "share_of_atoms": 0.25, "formation_energy_eV_per_atom": -1.703, "structure_is_from": "the Materials Project"}], "energy_above_that_mixture_meV_per_atom": 9}, "measured": ["Measured at 298 K: a = 12.630 Å (Komori et al., Acta Crystallographica E, 2009; COD 2223617). The relaxed volume is 1.7% larger. In the measured cell, the relaxed fractional coordinates put every atom within 0.01 Å of its measured place.", "Measured: volume 12.59 Å³/atom (298 K, diffraction).", "Measured: volume 12.71 Å³/atom (293 K, diffraction)."], "structure": {"cell": {"a": 12.702}, "sites": [["Pr", "24c", 0.125, 0, 0.25], ["Fe", "16a", 0, 0, 0], ["Fe", "24d", 0.375, 0, 0.25], ["O", "96h", 0.0302, 0.0524, 0.6487]], "relaxed_in": "r²SCAN+U (U = 2.5 eV on Fe)", "before_relaxation": {"source": "a measured one from the Crystallography Open Database", "space_group": "Ia-3d", "cell": {"a": 12.63}, "sites": [["Pr", "24c", 0.125, 0, 0.25], ["Fe", "16a", 0, 0, 0], ["Fe", "24d", 0.375, 0, 0.25], ["O", "96h", 0.0296, 0.0526, 0.6492]]}}, "notes_on_the_results": {"notes": ["Through its 8 O, Pr shares edges with 4 Pr and 6 Fe, and corners with 4 Fe. Through its 6 O, Fe1 shares edges with 6 Pr, and corners with 6 Fe (Fe–O–Fe 130°). Through its 4 O, Fe2 shares edges with 2 Pr, and corners with 4 Pr and 4 Fe (Fe–O–Fe 130°).", "The relaxed crystal is itself among the listed phases, one from the Materials Project, and the Materials Project or the COD lists a sample in its space group.", "Occupations of the d shells' natural orbitals, out of 1 for each spin, with U = 2.5 eV on Fe: Fe1, majority 1.00 × 3, 0.99 × 2 and minority 0.26 × 2, 0.09 × 3; Fe2, majority 1.00 × 2, 0.99 × 3 and minority 0.23 × 2, 0.19, 0.14, 0.12.", "The band gap runs from the top of the valence bands at Γ in the majority spin to the bottom of the conduction bands at Γ in the other. The least direct gap within one spin lies at Γ."]}, "run_times": {"relaxation_and_ground_state": ["The learned potential PET-OMat, first guess at the structure, which DFT may not use (80 atoms): 12 s on 4 vCPUs (Intel Xeon).", "Our DFT code, r²SCAN+U single point, 78 runs (spin-polarised): from 10 s to 78 s (both of those: 80 atoms, 2×2×2 k-mesh, light settings) on 16 vCPUs, summing to 52 min.", "Our DFT code, r²SCAN+U single point (80 atoms, 2×2×2 k-mesh, light settings): 49 s on 4 vCPUs (Intel Xeon).", "Our DFT code, r²SCAN+U relaxation, 2 runs (80 atoms, spin-polarised, 5 steps): 51 s (3×3×3 k-mesh) and 70 s (2×2×2 k-mesh) on 16 vCPUs (Intel Xeon).", "Our DFT code, r²SCAN+U single point (80 atoms, 3×3×3 k-mesh, spin-polarised): 18 min on 16 vCPUs (Intel Xeon).", "Our DFT code, r²SCAN+U single point with band energies, 3 runs (80 atoms, 4×4×4 k-mesh, spin-polarised): from 48 s to 2.2 min (both of those: bands at 8 k-points) on 16 vCPUs, summing to 3.9 min.", "Together these used 20 vCPU-hours."]}}